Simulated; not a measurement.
{"stack_from_the_bottom_up": "Mo(110) | about 7.5 O atoms per nm² | Mo(110)", "subject": "The electrical resistance and the adhesion of a join that holds foreign atoms, such as an etch, a precursor or the air leaves, as at the floor of a via in a chip's wiring.", "series": ["Conductors on both sides of about 7.5 O atoms per nm² (what changes is the conductor)", "Mo(110) | about 7.5 O atoms per nm² | another conductor (what changes is that conductor, and with it the match of the lattices)", "O between two crystals of Mo(110) (what changes is its amount)", "About 7.5 foreign atoms per nm² between two crystals of Mo(110) (what changes is their element)"], "method": {"structure": "Plane-wave PAW r²SCAN in our DFT code, at 0 K, with a smooth cutoff centred on 540 eV and no spin–orbit coupling. The slab has 82 atoms and 56 Å², with vacuum beyond it and a dipole correction. Its crystals share one plane lattice, at which each bulk was relaxed along the normal. Each lead's outer planes keep that bulk's spacing, and the upper ones move as one block. The rest was relaxed with 14 k-points in the plane and 0.2 eV of Gaussian smearing, without spin.", "search": "The learned potentials PET-MAD-XS and PET-MAD proposed forms, in 1,440 relaxations and short anneals. Those varied each crystal's translation and twin, the foreign atoms' places, and the number of each lead's atoms at its face (by whole formula units), which come from or go to its bulk. The first, independent searches ended 0.00, 0.01, 0.15 and 0.15 J/m² over PET-MAD's lowest, and others went on from their forms, so a lower one may well exist. r²SCAN relaxed 14 forms, and a further search followed. It started from the given form of the same residue in Mo | W and W, scaled and with this conductor's atoms. Searches like the first went on from there, for 360 relaxations and anneals. r²SCAN relaxed 10 new forms, and the lowest of all that kept both leads' crystals whole is given. The first searches missed it, so a lower one may well exist. The faces, their orientation and the repeat were chosen, and the foreign atoms were kept at the join and from forming a gas's molecules, so their loss wasn't tried.", "resistance": "Landauer transmission at zero bias between two semi-infinite perfect crystals, from plane-wave PAW DFT in our DFT code, in r²SCAN, PBEsol and LAK (the meta-GGA of Lebeda, Aschebrock and Kümmel), all on one structure. The junction's potential comes from a slab of 162 atoms, with about 15 Å or more of each crystal, k-points that span 38 Å or more, a Gaussian smearing of 0.1 eV and no search for lower electronic states. Each crystal's potential comes from a bulk run of its own. The plane waves fade out smoothly around 540 eV in r²SCAN, 510 eV in PBEsol and 570 eV in LAK. The conductance per area, G, is averaged over the electrons' energies at 300 K, with the atoms at rest, and is summed over 100 inequivalent k-points in r²SCAN, on a fixed mesh of 14×14. With G₁ and G₂ the perfect crystals' ballistic conductances, the specific resistance is 1/G − (1/G₁ + 1/G₂)/2, a formula that takes the arriving electrons' directions to be randomised. 1 fΩ m² is 10⁻¹⁵ Ω m².", "adhesion": "The work of separation is the least that was found for a cut at the join, with the foreign atoms free to take any place on either face, so a fast crack may need more. The leads' atoms only relax after each such move, though that can rebuild a face. None comes from or goes to the bulk on parting, so the faces keep any vacancies of the join. The potentials relaxed 1,287 partings, and r²SCAN their best 6. Those came from two independent searches, whose works differed by 0.09 J/m² (2.5%). They tried other places for the foreign atoms only in cuts that ran among them or within about a plane of the nearest, though then from any depth, and only relaxed the other cuts. Each half keeps the stack's plane lattice, and was shaken and relaxed by r²SCAN, with no other search for reconstructions. The energies are single points with 32 k-points and 0.15 eV of smearing, extrapolated to none, each with a search for lower electronic states, which tries other magnetic orders in r²SCAN only. PBEsol and RPBE use r²SCAN's structures, scaled evenly to their own mean volume of the two leads."}, "checks_and_errors": {"resistance": "This method missed its lab check. On sharp joins of 27 pairs of elemental metals, the main method differed from the resistances measured in cold, mostly sputtered multilayers by a factor of 1.8 on average, with 16 too high, and several off by over threefold. A magnet counted by a quarter of the sum of its two spins' resistances. Without the 4 pairs that mix most in those samples the mean factor was 1.6. Where two pairs' measurements differ by over 75%, it ordered them rightly 83% of the time. Through a layer of h-BN it was many orders of magnitude under the one measurement, whose transferred sheet may not have been in clean contact. We found no usable measurement for a conducting liner, a residue or a compound's join. As a second code, SIESTA with TBtrans repeated 88 of our smaller junctions in PBEsol, on the same structures and by the same formula. Of those, 53 had a liner or residue, and 81 were drawn at random. It gave no result on 2 more. It hadn't finished 2 more. Our DFT code's whole resistance differed from SIESTA's by a median 1.9%, and by at most 17%.", "adhesion": "Works of adhesion missed our lab check, on 12 similar pairs, nearly all with Cu. Clean cells at 0 K differed from the measurements, most of which were made hot, by 99% of their size on average (10 too high).", "our_tests_of_these_stacks": "In 12 stacks, longer leads with refined k-points moved the resistance by under 4%, but by 9% through graphene. In eight, denser k-points moved the work by under 1%. The structure is far less sure. Nearly tied forms have differed twofold in resistance. In ten such joins a repeat of 1.6 to 2 times the area, with nearly the same amount, changed the resistance by a median 11% and by up to 33%. It changed the work by a median 11% and by up to 43%, except that the weakest join's doubled. Those changes include any misses of the searches. In 12 drawn at random, a search of twice the effort from another seed ended over 0.01 J/m² lower twice and higher twice, by up to 0.09 J/m² (about 4% of a typical work). ", "limits": "A join with foreign atoms is in the lowest form that was found with the conductors' faces free to rearrange, and not as a process would leave it. Leads of one conductor are aligned or twinned, so their clean join has no ordinary grain boundary and little or no resistance, whereas two conductors' has its own. The repeat is too small for wide islands. Semilocal functionals can make an oxide or a halide conduct too well."}, "layers_in_r²SCAN": {"lower Mo": {"crystal": "bcc", "surface_cells": 8, "principal_strains_in_the_plane_percent": [0.0, 0.0], "strain_along_the_normal_percent": 0.0}, "O": {"atoms": {"O": 4}, "atoms_per_nm2": 7.1, "range_of_their_heights_A": 1.96}, "upper Mo": {"crystal": "bcc", "surface_cells": 8, "principal_strains_in_the_plane_percent": [0.0, 0.0], "strain_along_the_normal_percent": 0.0, "least_angle_between_its_closest_rows_and_those_of_the_crystal_below_deg": 0}, "the_conductor's_atoms_at_the_join_beyond_two_perfect_faces": -2}, "resistance": {"by_method": {"r²SCAN": {"specific_resistance_fOhm_m2": 0.583, "conductance_per_fOhm_m2": 0.6912, "perfect_crystal's_ballistic_conductance_per_fOhm_m2": 1.16, "percent_of_channels_reflected": 40.3, "change_in_the_resistance_on_every_other_k_point_percent": 0.2}, "PBEsol": {"specific_resistance_fOhm_m2": 0.555, "conductance_per_fOhm_m2": 0.7179, "perfect_crystal's_ballistic_conductance_per_fOhm_m2": 1.19, "percent_of_channels_reflected": 39.9, "change_in_the_resistance_on_every_other_k_point_percent": -0.4}, "LAK": {"specific_resistance_fOhm_m2": 0.62, "conductance_per_fOhm_m2": 0.6597, "perfect_crystal's_ballistic_conductance_per_fOhm_m2": 1.12, "percent_of_channels_reflected": 40.9, "change_in_the_resistance_on_every_other_k_point_percent": -0.5}}, "range_across_methods_as_percent_of_their_mean": 11.1, "what_it_adds_to_a_via_of_10_by_10_nm_in_r²SCAN_ohm": 5.83}, "adhesion": {"the weakest cut": {"work_of_separation_J_m2": {"r²SCAN": 3.67, "PBEsol": 3.94, "RPBE": 2.79}, "O_atoms_on_each_half": {"lower": 2, "upper": 2}, "outer_layers_of_each_relaxed_half_ending_at_its_face": {"lower": "8 Mo / 8 Mo / 2 O", "upper": "8 Mo / 6 Mo / 2 O"}, "work_functions_of_the_parted_faces_in_r²SCAN_eV": {"lower half": 4.73, "upper half": 4.84}}}, "other_low_forms": [{"r²SCAN_energy_over_the_given_form_J_m2": 0.105, "the_conductor's_atoms_at_the_join_beyond_two_perfect_faces": -1, "r²SCAN_specific_resistance_fOhm_m2": 0.955}, {"r²SCAN_energy_over_the_given_form_J_m2": 0.107, "the_conductor's_atoms_at_the_join_beyond_two_perfect_faces": -1, "r²SCAN_specific_resistance_fOhm_m2": 0.858}], "with_copper_for_comparison": {"Cu(111) | about 7.5 O atoms per nm² | Cu(111)": {"specific_resistance_fOhm_m2": {"r²SCAN": 1.27, "PBEsol": 1.19, "LAK": 1.32}, "work_of_separation_J_m2": {"r²SCAN": 1.55, "PBEsol": 1.49, "RPBE": 0.67}}}, "bonds_and_charges_in_r²SCAN": {"O": {"its_atoms": {"O": {"atoms": 4, "mean_bader_charge_e": -1.16}}, "their_neighbours": {"O-O": {"shortest_A": 2.67}, "O-Mo": {"shortest_A": 2.01, "within_2.53_A": {"for_each_atom": 4.5, "mean_A": 2.12}}}, "the_leads'_atoms_within_its_range_of_heights": {"Mo": {"atoms": 6, "mean_bader_charge_e": 0.24}}, "the_leads'_atoms_that_it_touches_beyond_that_range": {"Mo": {"atoms": 10, "mean_bader_charge_e": 0.28}}}, "the leads' deeper relaxed planes": {"lower Mo": {"Mo": {"atoms": 11, "mean_bader_charge_e": 0.02}}, "upper Mo": {"Mo": {"atoms": 16, "mean_bader_charge_e": 0.02}}}, "net_bader_charge_e_per_nm2": {"O": -8.2}}, "notes": ["The given form has 2 fewer of the conductor's atoms than two perfect faces. That takes diffusion, so a real interface needn't reach it. ", "From the bottom up, the repeat's layers of atoms around the O are 8 Mo / 8 Mo / 2 O / 6 Mo / 2 O / 8 Mo / 8 Mo, with 2.2, 1.3, 1.0, 1.0, 1.3 and 2.2 Å between their mean heights. The plane there that the fewest bonds between the leads' atoms cross has 84% as many as in the lower crystal, counting a bond as fading from 2.81 to 3.14 Å."], "structure": {"about": "The relaxed slab. Its first 16 atoms and its next 16 are perfect crystal, which the lower and the upper lead continue.", "cell_A": [[7.7178, 0.0, 0.0], [2.5726, 7.2764, 0.0], [0.0, 0.0, 34.0]], "atoms_A": [["Mo", 5.145, 3.638, 8.728], ["Mo", 5.145, 6.367, 8.728], ["Mo", 2.573, 1.819, 8.728], ["Mo", 2.573, 4.548, 8.728], ["Mo", 0.0, 0.0, 8.728], ["Mo", 7.718, 2.729, 8.728], ["Mo", 7.718, 5.457, 8.728], ["Mo", 5.145, 0.91, 8.728], ["Mo", 6.432, 4.548, 6.5], ["Mo", 3.859, 0.0, 6.5], ["Mo", 3.859, 2.729, 6.5], ["Mo", 3.859, 5.457, 6.5], ["Mo", 1.286, 0.91, 6.5], ["Mo", 1.286, 3.638, 6.5], ["Mo", 9.004, 6.367, 6.5], ["Mo", 6.432, 1.819, 6.5], ["Mo", 3.632, 2.96, 24.349], ["Mo", 3.632, 0.232, 24.349], ["Mo", 6.204, 4.779, 24.349], ["Mo", 6.204, 2.051, 24.349], ["Mo", 8.777, 6.598, 24.349], ["Mo", 8.777, 3.87, 24.349], ["Mo", 1.059, 1.141, 24.349], ["Mo", 3.632, 5.689, 24.349], ["Mo", 4.918, 3.87, 26.577], ["Mo", 4.918, 1.141, 26.577], ["Mo", 7.491, 5.689, 26.577], ["Mo", 7.491, 2.96, 26.577], ["Mo", 7.491, 0.232, 26.577], ["Mo", 2.345, 4.779, 26.577], ["Mo", 2.345, 2.051, 26.577], ["Mo", 4.918, 6.598, 26.577], ["Mo", 1.218, 0.947, 15.42], ["Mo", 8.938, 3.705, 15.412], ["Mo", 8.844, 6.538, 15.435], ["Mo", 6.389, 4.778, 15.447], ["Mo", 3.669, 5.47, 15.408], ["Mo", 2.57, 1.933, 13.276], ["Mo", 2.518, 4.627, 13.161], ["Mo", 7.716, 0.063, 13.212], ["Mo", 7.684, 2.761, 13.215], ["Mo", 7.728, 5.402, 13.064], ["Mo", 5.14, 0.852, 13.104], ["Mo", 5.078, 3.675, 13.25], ["Mo", 5.102, 6.427, 13.277], ["Mo", 3.852, 2.74, 10.97], ["Mo", 3.859, 5.478, 10.975], ["Mo", 1.288, 0.924, 10.987], ["Mo", 1.294, 3.617, 10.94], ["Mo", 9.015, 6.364, 10.922], ["Mo", 6.419, 1.829, 10.961], ["Mo", 6.416, 4.56, 10.952], ["Mo", 3.841, 0.009, 10.95], ["Mo", 7.525, 0.207, 17.631], ["Mo", 2.334, 4.84, 17.786], ["Mo", 2.352, 2.114, 17.746], ["Mo", 4.986, 6.567, 17.594], ["Mo", 4.966, 3.813, 17.563], ["Mo", 4.924, 1.032, 17.571], ["Mo", 7.548, 5.618, 17.685], ["Mo", 7.495, 2.905, 17.635], ["Mo", 1.072, 1.132, 19.886], ["Mo", 3.646, 5.68, 19.896], ["Mo", 3.649, 2.953, 19.894], ["Mo", 3.641, 0.219, 19.87], ["Mo", 6.201, 4.76, 19.868], ["Mo", 6.2, 2.038, 19.857], ["Mo", 8.768, 6.621, 19.905], ["Mo", 8.763, 3.874, 19.928], ["Mo", 2.35, 2.05, 22.12], ["Mo", 4.925, 6.598, 22.118], ["Mo", 4.925, 3.868, 22.117], ["Mo", 4.919, 1.144, 22.122], ["Mo", 7.488, 5.698, 22.127], ["Mo", 7.486, 2.961, 22.121], ["Mo", 7.491, 0.238, 22.115], ["Mo", 2.343, 4.782, 22.122], ["O", 6.894, 6.632, 14.481], ["O", 3.166, 3.611, 16.366], ["O", 4.368, 2.138, 14.444], ["O", 3.123, 0.83, 16.405], ["Mo", 6.273, 2.02, 15.425]]}, "run_times": ["r²SCAN relaxation of a bulk crystal, in our DFT code (1 atoms): 4 s on 8 vCPUs (AMD EPYC).", "r²SCAN relaxation of the bulk crystals on their common plane lattice, in our DFT code (1 atoms): 11 s on 8 vCPUs (AMD EPYC).", "search for the stack's forms with the learned potentials PET-MAD-XS and PET-MAD, 9 runs (83 to 84 atoms): 693 to 1,454 s each on 16 vCPUs (AMD EPYC, Intel Xeon).", "r²SCAN relaxation of the stack, in our DFT code, 14 runs (81 to 84 atoms): 17 to 37 s each on one H200.", "r²SCAN single point of a strained bulk crystal, in our DFT code (1 atoms): 11 s on 8 vCPUs (AMD EPYC).", "r²SCAN relaxation of the stack, in our DFT code, 8 runs (82 to 84 atoms): 19 to 34 s each on one H100.", "r²SCAN single point, in our DFT code, 6 runs (34 to 83 atoms): 709 to 1,588 s each on 16 vCPUs (AMD EPYC, AMD EPYC 9755).", "search for the weakest cut with the learned potentials PET-MAD-XS and PET-MAD, 2 runs (82 atoms): 129 to 363 s each on 16 vCPUs (Intel Xeon).", "r²SCAN relaxation of one of the parted halves, in our DFT code, 4 runs (33 to 35 atoms): 44 to 51 s each on 16 vCPUs (AMD EPYC).", "r²SCAN relaxation of one of the parted halves, in our DFT code, 8 runs (40 to 49 atoms): 11 to 20 s each on one H100.", "PBEsol relaxation of a bulk crystal, in our DFT code (1 atoms): 7 s on 8 vCPUs (AMD EPYC).", "PBEsol single point, in our DFT code, 3 runs (34 to 82 atoms): 302 to 485 s each on 16 vCPUs (AMD EPYC, AMD EPYC 9755, Intel Xeon).", "RPBE relaxation of a bulk crystal, in our DFT code (1 atoms): 6 s on 8 vCPUs (AMD EPYC).", "RPBE single point, in our DFT code, 3 runs (34 to 82 atoms): 292 to 646 s each on 16 vCPUs (AMD EPYC 9755, Intel Xeon).", "r²SCAN transmission in our DFT code, 2 runs (162 to 163 atoms): 90 to 104 s each on one H100.", "PBEsol transmission in our DFT code (162 atoms): 73 s on one H100.", "LAK transmission in our DFT code (162 atoms): 98 s on one H100.", "r²SCAN transmission in our DFT code, 2 runs (163 atoms): 82 to 83 s each on one H200.", "PBEsol single point, in our DFT code (83 atoms): 23 s on one H200.", "RPBE single point, in our DFT code (83 atoms): 26 s on one H200.", "PBEsol single point of a strained bulk crystal, in our DFT code (1 atoms): 9 s on 16 vCPUs (AMD EPYC 9755).", "RPBE single point of a strained bulk crystal, in our DFT code (1 atoms): 6 s on 16 vCPUs (AMD EPYC).", "PBEsol transmission in our DFT code (163 atoms): 87 s on one H200.", "LAK transmission in our DFT code (163 atoms): 83 s on one H200."]}